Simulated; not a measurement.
{"formula": "TlCrP2O7", "space_group": "P2_1/c", "property": "a calculation that gave no result", "of": {"calculation": "magnetocrystalline anisotropy", "settings": {"functional": "r2SCAN", "self-consistent": false}}, "method": {"name": "magnetocrystalline anisotropy, for the crystal as relaxed in r²SCAN+U (U = 1 eV on Cr)", "program": "dft"}, "notes": ["The remaining notes are on the crystal's structure and ground state.", "In our tests on oxides, the gap in r²SCAN with a U missed measured ones by 0.5 eV on average, and was about as often too wide as too narrow.", "r²SCAN+U can choose the wrong magnetic order, or give one to a crystal that really has none."], "structure": {"cell": {"a": 7.481, "b": 9.924, "c": 8.235, "beta": 106.01}, "sites": [["Tl", "4e", 0.181, 0.1857, 0.05], ["Cr", "4e", 0.2377, 0.6006, 0.2613], ["P", "4e", 0.1317, 0.5958, 0.8331], ["P", "4e", 0.4344, 0.633, 0.6891], ["O", "4e", 0.0078, 0.5022, 0.2758], ["O", "4e", 0.0868, 0.7368, 0.7575], ["O", "4e", 0.1446, 0.5895, 0.017], ["O", "4e", 0.3168, 0.6044, 0.5116], ["O", "4e", 0.3314, 0.5546, 0.811], ["O", "4e", 0.371, 0.0745, 0.7672], ["O", "4e", 0.4446, 0.7185, 0.2401]], "relaxed_in": "r²SCAN+U (U = 1 eV on Cr)", "starting_structure": "a measured one from the Crystallography Open Database"}, "ground_state": {"method": "r²SCAN+U", "program": "dft", "energy_above_hull_meV_per_atom": 0, "magnetic_order": "antiferromagnetic"}, "notes_on_the_results": {"notes": ["The anisotropy is not settled, since the spins' response to spin–orbit coupling comes out unstable. An unstable response may be the method's fault, or the calculated collinear order may be no minimum."]}, "run_times": {"this_calculation": ["r²SCAN single point with force-theorem magnetic anisotropy, stopped by an error, 3 runs (44 atoms, 20 k-points, spin-polarised): 2.9 to 4.2 min each on 16 vCPUs (AMD EPYC), summing to 11 min."]}}